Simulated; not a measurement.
{"formula": "Ca3AsCl3", "space_group": "Pm-3m", "property": "point defect", "of": {"defect": "Ca vacancy"}, "method": {"name": "HSE06 supercell at one k-point, with the atoms held where r²SCAN+rVV10 left them after a search in PBEsol, and corrected for its size", "program": "VASP 6.6.1, with our DFT code for the band gap and the permittivities, and pydefect 0.10.1 for the correction", "known_error": "This sort of defect wasn't checked systematically, but donors' levels deeper than 0.1 eV were 0.3 eV from measured ones on average, and anion vacancies' 0.5 eV; it binds localised holes less deeply than our study in r²SCAN, by up to 2 eV in the widest gaps."}, "notes": ["Charges from +4 to −2 were calculated, in a supercell of 56 atoms whose images lie 11.4 Å apart. There, at one mean-value k-point, away from Γ, VASP relaxed 28 defect structures with PBEsol, and then, with r²SCAN+rVV10, the best at each charge that the defect held. A relaxation stops, often at its first step in the second functional, once it is predicted to gain under 4 meV more in the first or 8 meV in the second, and that gain is counted. One that runs out of steps may have up to 50 meV left. The size correction (after Kumagai and Oba) uses a static permittivity of 9.4.", "At a charge of 0 or above, the vacancy's holes can bond the anions around it in many ways. So further starting structures brought those anions together, or moved one towards the empty site. The most promising new structures, if any, were also relaxed in r²SCAN+rVV10, and count where it finds them clearly lower. A still lower one isn't ruled out.", "The remaining notes are on the crystal's structure and ground state.", "The gap in r²SCAN+rVV10 is typically 20 to 30% too narrow, by our tests."], "caution": "Some of these results are doubtful; see the notes after them.", "structure": {"cell": {"a": 5.716}, "sites": [["Ca", "3c", 0, 0.5, 0.5], ["As", "1b", 0.5, 0.5, 0.5], ["Cl", "3d", 0.5, 0, 0]], "relaxed_in": "r²SCAN+rVV10", "starting_structure": "a calculated one from the Materials Project"}, "values": {"host_band_gap_eV": 2.73, "stable_charges": [0, -1, -2], "further_charges_may_be_stable": true, "transition_levels": [{"charges": "0/-1", "above_valence_band_eV": null, "below_conduction_band_eV": null}, {"charges": "-1/-2", "above_valence_band_eV": 1.16, "below_conduction_band_eV": 1.57}]}, "ground_state": {"method": "r²SCAN+rVV10", "program": "our DFT code", "energy_above_hull_meV_per_atom": 0, "magnetic_order": "none"}, "notes_on_the_results": {"notes": ["VASP then ran HSE06 on three of the defect's structures and on the perfect cell, with the atoms held. Those are the states that were stable in r²SCAN or might become so, and the hybrid hasn't tested any other charge. The valence-band top is the perfect cell's highest level, moved by r²SCAN's step from its k-point to the true top, and the gap of 2.7 eV is HSE06's by our DFT code.", "As the Fermi level rises through the gap, the defect's charge goes from 0 to −1, then −2. (0/−1) isn't settled: at a charge of 0, a further hole may well be held like the one before it, but this method can't show by how much. (−1/−2) lies 1.16 eV above the valence-band top and 1.57 eV below the conduction-band bottom. It isn't known whether the defect can turn positive.", "Counting from the valence-band top, the study from r²SCAN+rVV10's energies, in the same gap, has (0/−1) not settled; (−1/−2) at 1.51 eV. That study's energy at a charge of −1 isn't plain r²SCAN's, whose self-interaction tends to spread a carrier. The trapped hole's energy is taken from its orbital, as calculated in the same structure without that carrier.", "At a charge of −2, its 2 nearest As (at first 2.86 Å away) move by under 0.05 Å on average, and its 4 nearest Cl (at first 2.86 Å away) move about 0.15 Å outwards. At a charge of −1, with one unpaired electron and 85% of the atoms' spin on two As, its 2 nearest As (at first 2.86 Å away) move about 0.05 Å outwards, and its 4 nearest Cl (at first 2.86 Å away) move about 0.1 Å outwards.", "With self-interaction taken out, the study in r²SCAN traps a hole 1.51 eV from the valence-band top, at a charge of −1. Methods can differ by half an eV or more on such a carrier, even on one structure.", "HSE06 often makes so wide a gap too narrow, by a few tenths of an eV or, in the widest, by over 2 eV, so levels may lie further from one edge or both than is given, and one just inside the true gap may be missed."]}, "run_times": {"this_property": ["Our DFT code, r²SCAN single point, 2 runs (7 atoms): 7 s (54 k-points) and 8 s (256 k-points) on 4 vCPUs (AMD EPYC).", "Our DFT code, r²SCAN single point with band energies, 3 runs (7 atoms): from 6 s (54 k-points, bands at 3 k-points) to 9 s (54 k-points, bands at 36 k-points) on 4 vCPUs (AMD EPYC), summing to 22 s.", "Our DFT code, HSE06 single point (7 atoms, 54 k-points): 15 s on 16 vCPUs (AMD EPYC).", "Our DFT code, r²SCAN DFPT Γ-point phonons, permittivity and Born charges with their ground state (7 atoms, 5×5×5 k-mesh, further k-points of its own for the field's response): 19 s on 16 vCPUs (AMD EPYC).", "pydefect, finite-size charge corrections, 37 runs: 2 to 6 s each on 4 vCPUs, summing to 1.7 min.", "Its runs, timed or not, include those on the perfect crystal, and the semilocal search for the defect's structures."]}}